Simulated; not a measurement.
{"formula": "LiBa4CuO4(CO3)2", "space_group": "I-42m", "property": "Seebeck coefficient against doping and temperature", "of": {"carriers": "electrons"}, "method": {"name": "Boltzmann equation at a constant relaxation time, on r²SCAN's bands with spin–orbit coupling", "program": "The DFT code and BoltzTraP2 26.3.1", "known_error": "In our only tests with gaps over 1 eV in r²SCAN, on three oxides and TiCoSb, whose gaps reach 2.2 eV, it fell short of all 14 measured coefficients, typically by a third."}, "notes": ["BoltzTraP2 interpolated the bands from 77 k-points that symmetry leaves distinct, and misses further points near the edges by about 1 meV.", "Each mass is that of one parabolic band with as many electrons and the same conductivity or Seebeck coefficient.", "While one sign of carrier conducts, the coefficient depends on how the relaxation time changes with energy, and not on its length. The second set of values has scattering in proportion to the density of states, which in doped crystals missed measurements by more, nearly always falling short, and sometimes had the wrong sign.", "The highest power factor is sought among the dopings of 10¹⁷ to 10²¹ per cm³ that give the coefficient the carriers' own sign, and leave the Fermi level within 0.5 eV of the gap.", "Doping only moves the Fermi level in the static crystal's bands, which is crude at 10²¹ per cm³. Phonon drag and polarons are left out, and whether the crystal can be so doped or so heated isn't calculated.", "The remaining notes are on the crystal's structure and ground state.", "In our tests on oxides and fluorides of Cu or Ag that is beyond divalent, the gap in r²SCAN was typically 45 to 65% narrower than HSE06's, which may itself be too wide."], "caution": "Some of these results are doubtful; see the notes after them.", "values": {"net_doping_per_cm3": [1e+18, 1e+19, 1e+20, 1e+21], "seebeck_coefficient_microvolt_per_K": {"300 K": [-627, -429, -231, -54], "600 K": [-686, -487, -289, -96], "900 K": [-709, -518, -320, -123]}, "seebeck_coefficient_with_scattering_by_density_of_states_microvolt_per_K": {"300 K": [-620, -422, -224, -45], "600 K": [-674, -475, -277, -79], "900 K": [-694, -504, -305, -105]}, "seebeck_coefficient_by_axis_microvolt_per_K": {"a": {"300 K": [-627, -429, -231, -54], "600 K": [-686, -487, -289, -96], "900 K": [-709, -518, -320, -123]}, "c": {"300 K": [-646, -450, -268, -123], "600 K": [-787, -589, -393, -195], "900 K": [-146, -626, -428, -216]}}, "conductivity_over_relaxation_time_1e18_per_ohm_m_s": {"300 K": [0.013, 0.13, 1.3, 12], "600 K": [0.012, 0.12, 1.2, 11], "900 K": [0.011, 0.11, 1.1, 9.8]}, "conductivity_over_relaxation_time_by_axis_1e18_per_ohm_m_s": {"a": {"300 K": [0.019, 0.19, 1.9, 17], "600 K": [0.018, 0.18, 1.8, 16], "900 K": [0.017, 0.17, 1.6, 15]}, "c": {"300 K": [1.1e-07, 1.1e-06, 1.1e-05, 0.00021], "600 K": [1.8e-07, 1.8e-06, 1.8e-05, 0.0003], "900 K": [3.8e-07, 2.7e-06, 2.8e-05, 0.00038]}}, "undoped_seebeck_coefficient_microvolt_per_K": {"900 K": -47}, "undoped_seebeck_coefficient_with_scattering_by_density_of_states_microvolt_per_K": {"900 K": -60}, "undoped_seebeck_coefficient_by_axis_microvolt_per_K": {"a": {"900 K": -47}, "c": {"900 K": 1208}}, "undoped_conductivity_over_relaxation_time_1e18_per_ohm_m_s": {"900 K": 0.0014}, "undoped_conductivity_over_relaxation_time_by_axis_1e18_per_ohm_m_s": {"a": {"900 K": 0.0021}, "c": {"900 K": 1.8e-06}}, "undoped_carriers_of_each_sign_per_cm3": {"900 K": 6.8e+16}, "fermi_level_above_the_conduction_band_bottom_eV": {"300 K": [-0.14, -0.08, -0.01, 0.12], "600 K": [-0.31, -0.19, -0.07, 0.11], "900 K": [-0.5, -0.32, -0.14, 0.09]}, "conductivity_mass_in_electron_masses": {"300 K": [2.2, 2.2, 2.2, 2.4], "600 K": [2.3, 2.3, 2.4, 2.6], "900 K": [2.6, 2.6, 2.6, 2.9]}, "seebeck_mass_in_electron_masses": {"300 K": [2.8, 2.8, 2.7, 1.8], "600 K": [2.2, 2.2, 2.2, 1.7], "900 K": [1.9, 1.9, 1.8, 1.5]}, "highest_power_factor_over_relaxation_time_1e10_W_per_m_K2_s": {"300 K": 7.5, "600 K": 13, "900 K": 17}, "doping_at_that_power_factor_per_cm3": {"300 K": 2e+20, "600 K": 4e+20, "900 K": 5e+20}, "seebeck_coefficient_at_that_power_factor_microvolt_per_K": {"300 K": -169, "600 K": -174, "900 K": -181}, "gap_of_these_bands_eV": 1.43}, "structure": {"cell": {"a": 5.761, "c": 15.256}, "sites": [["Li", "2a", 0, 0, 0], ["Ba", "8h", 0, 0.5, 0.1178], ["Cu", "2b", 0, 0, 0.5], ["C", "4e", 0, 0, 0.2262], ["O", "4e", 0, 0, 0.1409], ["O", "8i", 0.1381, 0.1381, 0.2666], ["O", "8i", 0.2269, 0.2269, 0.5015]], "relaxed_in": "r²SCAN", "starting_structure": "a calculated one from the Materials Project"}, "ground_state": {"method": "r²SCAN", "program": "dft", "energy_above_hull_meV_per_atom": 0, "magnetic_order": "none"}, "notes_on_the_results": {"notes": ["The bands have a gap of 1.43 eV, against a gap of 1.43 eV without spin–orbit coupling.", "Within 0.3 eV of their bottom, the conduction bands have minima at the zone-boundary point k = (0.5, 0.5, 0) (one valley). Here k is in the reciprocal axes of the conventional cell. Valleys with a barrier of under 15 meV between them count as one.", "The undoped values hang on the gap, and the coefficient above all on the assumption that electrons and holes have the same relaxation time. At 900 K they hold only for a perfect crystal, since a real one's defects can outnumber so few carriers. At 300 and 600 K the gap is too wide for the sums to give them.", "The values without an axis are for grains of all orientations side by side. It can conduct under 5% as well along c as it does at best, so the coefficient there is of little use, and a few carriers of the other sign can set it."]}, "run_times": {"this_property": ["r²SCAN+SOC single point with band energies, 2 runs (18 atoms, 32 k-points): 19 s (bands at 20 k-points) and 56 s (bands at 97 k-points) on 16 vCPUs (AMD EPYC).", "BoltzTraP2, band interpolation and Boltzmann transport (18 atoms, 18 bands, 77 irreducible k-points): 5 s on 4 vCPUs (AMD EPYC).", "BoltzTraP2, band interpolation and search for valleys (18 atoms, 18 bands, 77 irreducible k-points): 2 s on 4 vCPUs (AMD EPYC).", "Together these used 20 vCPU-minutes."]}}